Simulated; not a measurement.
{"formula": "TiMnRhGe", "space_group": "F-43m", "property": "phonon spectrum", "method": {"name": "harmonic phonons by finite displacements in r²SCAN", "program": "The DFT code for the forces and phonopy 4.13 for the interpolation, with our own scripts for the force constants and sums", "known_error": "In our tests of r²SCAN on insulators without moments, the highest optical frequency at Γ, without any longitudinal shift, was typically 1.3% from the measured one (91 crystals) and the entropy at 298 K 1.2% (62), with nine in ten within about 6 and 4%, but one soft polar mode was 30% too low."}, "notes": ["The force constants are from frozen waves at 6 distinct wavevectors, on a superlattice that is at least 11 Å across.", "The LO–TO splitting is from Born charges and ε∞ found by perturbation theory with r²SCAN.", "The optical frequencies at Γ are without the shift of the longitudinal modes.", "The sums over the modes are given whether or not the crystal survives to each temperature, and leave out anharmonicity and thermal expansion.", "An instability between the calculated wavevectors could be missed, as could a weak one to a uniform strain.", "The Debye temperature is that of a Debye spectrum with the same mean frequency, and can lie far from the usual one, which rests on the sound waves.", "The dispersion's lines are in the reciprocal axes of the conventional cell, and run from Γ up to the wave that doubles the primitive cell. A point with * is interpolated, which is least sure for the lowest branches, and can make a real mode imaginary. At ζ = 0 the longitudinal modes have their shift for that direction.", "The remaining notes are on the crystal's structure and ground state.", "In an intermetallic compound, boride, carbide or silicide of a transition metal, the gap in r²SCAN can be too wide as well as too narrow."], "values": {"has_imaginary_modes": false, "highest_frequency_cm-1": 353, "optical_frequencies_at_gamma_cm-1": [215, 215, 215, 255, 255, 255, 266, 266, 266], "highest_longitudinal_frequency_at_gamma_cm-1": 343, "frequencies_at_zone_boundary_cm-1": {"L": [134, 134, 182, 183, 183, 219, 246, 246, 266, 266, 273, 306], "X": [142, 142, 171, 179, 187, 187, 212, 212, 273, 286, 286, 337]}, "dispersion_cm-1": {"(ζ, 0, 0)": {"ζ = 0": [0, 0, 0, 215, 215, 224, 255, 255, 260, 266, 266, 343], "ζ = 1/4*": [51, 51, 89, 208, 208, 219, 253, 253, 255, 267, 267, 348], "ζ = 1/2": [97, 97, 159, 192, 192, 205, 242, 242, 244, 275, 275, 353], "ζ = 3/4*": [132, 132, 177, 182, 182, 190, 226, 226, 253, 283, 283, 347], "ζ = 1": [142, 142, 171, 179, 187, 187, 212, 212, 273, 286, 286, 337]}, "(ζ, ζ, 0)": {"ζ = 0": [0, 0, 0, 215, 215, 224, 255, 255, 260, 266, 266, 343], "ζ = 1/4*": [67, 71, 121, 203, 207, 216, 250, 252, 263, 264, 267, 341], "ζ = 1/2": [117, 125, 173, 184, 210, 213, 231, 244, 257, 269, 282, 318], "ζ = 3/4*": [142, 146, 173, 176, 196, 199, 215, 231, 273, 280, 289, 318], "ζ = 1": [142, 142, 171, 179, 187, 187, 212, 212, 273, 286, 286, 337]}, "(ζ, ζ, ζ)": {"ζ = 0": [0, 0, 0, 215, 215, 224, 255, 255, 260, 266, 266, 343], "ζ = 1/8*": [43, 43, 78, 214, 214, 215, 255, 255, 262, 265, 265, 342], "ζ = 1/4*": [82, 82, 142, 207, 207, 207, 252, 252, 259, 265, 265, 336], "ζ = 3/8*": [116, 116, 175, 194, 194, 216, 248, 248, 260, 266, 266, 320], "ζ = 1/2": [134, 134, 182, 183, 183, 219, 246, 246, 266, 266, 273, 306]}}, "density_of_states": {"bin_width_cm-1": 20, "percent_of_modes": [0, 0, 0, 1, 2, 3, 8, 4, 10, 13, 11, 8, 12, 14, 6, 4, 3, 1]}, "mean_frequency_cm-1": 218, "mean_frequency_by_element_cm-1": {"Ti": 258, "Mn": 237, "Rh": 183, "Ge": 192}, "debye_temperature_of_the_mean_frequency_K": 418, "widest_gap_cm-1": 0, "zero_point_energy_meV_per_atom": 40.5, "vibrational_free_energy_meV_per_atom": {"50 K": 40, "100 K": 39, "200 K": 26, "298 K": 4, "600 K": -106, "1000 K": -311}, "vibrational_entropy_J_per_K_mol_atoms": {"50 K": 1.0, "100 K": 6.0, "200 K": 17.5, "298 K": 26.1, "600 K": 42.7, "1000 K": 55.2}, "isochoric_heat_capacity_J_per_K_mol_atoms": {"50 K": 3.2, "100 K": 12.0, "200 K": 20.2, "298 K": 22.6, "600 K": 24.3, "1000 K": 24.7}, "isochoric_specific_heat_at_298_K_J_per_g_K": 0.325, "mean_on_site_force_constant_N_per_m": {"Ti": 198, "Mn": 190, "Rh": 223, "Ge": 169}, "rms_displacement_along_one_axis_at_298_K_Å": {"Ti": 0.059, "Mn": 0.058, "Rh": 0.057, "Ge": 0.062}, "rms_displacement_along_one_axis_at_0_K_Å": {"Ti": 0.039, "Mn": 0.037, "Rh": 0.032, "Ge": 0.036}}, "structure": {"cell": {"a": 5.942}, "sites": [["Ti", "4a", 0, 0, 0], ["Mn", "4c", 0.25, 0.25, 0.25], ["Rh", "4d", 0.75, 0.75, 0.75], ["Ge", "4b", 0.5, 0.5, 0.5]], "relaxed_in": "r²SCAN", "starting_structure": "a calculated one from the Open Quantum Materials Database"}, "ground_state": {"method": "r²SCAN", "program": "dft", "energy_above_hull_meV_per_atom": 134, "magnetic_order": "none"}, "notes_on_the_results": {"notes": ["The zone's boundary is listed only where a wave doubles the cell. The softest mode there has 58% of its kinetic energy on Rh, 31% on Ge and 11% on Ti, and moves the atoms mostly across the wavevector. Rh moves furthest.", "The spectrum has no gap wider than 6 cm⁻¹."]}, "run_times": {"this_property": ["r²SCAN single point, 5 runs (4 atoms, 1,024 k-points): 11 to 57 s each on 4 vCPUs, summing to 3.8 min.", "r²SCAN single point, 14 runs: from 22 s (8 atoms, 512 k-points) to 88 s (16 atoms, 256 k-points) on 16 vCPUs (Intel Xeon), summing to 13 min.", "r²SCAN DFPT permittivity and Born charges with their ground state (4 atoms, 9×9×9 k-mesh, further k-points of its own for the field's response): 53 s on 4 vCPUs (Intel Xeon).", "phonopy, phonon spectrum and thermal properties from given force constants (4 atoms): 2 s on 4 vCPUs (Intel Xeon).", "phonopy, phonon density of states from given force constants (4 atoms): 2 s on 4 vCPUs (Intel Xeon).", "phonopy, phonon dispersion from given force constants (4 atoms): 2 s on 4 vCPUs (Intel Xeon).", "Together these used 3.8 vCPU-hours."]}}